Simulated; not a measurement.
{"formula": "K2PdF6", "space_group": "P-3m1", "property": "relaxed structure and formation energy", "method": {"name": "r²SCAN", "program": "dft", "known_error": "On oxides and halides in our tests, it missed measured formation enthalpies by 0.07 eV per atom and volumes by 1% on average. Its competing phases and elements may have used one too. Put on one zero, their energies agreed within 0.13 meV per atom in nine of ten, but about one magnetic run in fifty ended in another state."}, "notes": ["A learned potential took the relaxation's first steps, and DFT finished it. No distortion of lower symmetry was looked for, except any that an order of spins or orbitals brings, so the crystal may be unstable against one.", "The hull is built from a list of measured and predicted phases of these elements, in the same method. Most of those were relaxed by a learned potential and then loosely by DFT, which in a few left the potential's cell as it was.", "In our tests the cohesive energies of 22 transition metals missed by 0.4 eV per atom on average, and a compound carries its elements' errors in proportion.", "The formation energy is relative to bcc K, fcc Pd (ferromagnetic in r²SCAN, unlike the real metal; the moments lower it by about 10 meV per atom) and F₂ molecules.", "In our tests on compounds of Rh, Ir, Pd, Pt or Au with oxygen or a halogen, the gap in r²SCAN was typically 30 to 50% narrower than HSE06's, which may itself be too wide."], "values": {"formation_energy_eV_per_atom": -2.335, "energy_above_hull_meV_per_atom": 0, "cohesive_energy_eV_per_atom": 3.57, "band_gap_eV": 2.61, "gap_is_direct": true, "least_direct_gap_eV": 2.61, "density_g_per_cm3": 3.8, "volume_Å3_per_atom": 14.48, "magnetic_order": "none", "dimensions_of_bonding": 3, "is_polar": false, "nearest_neighbours_Å": {"Pd–F": 1.92, "K–F": 2.82}, "neighbours": {"K": "12 F (3 at 2.82, 6 at 2.87 and 3 at 2.90 Å) [KF₁₂ anticuboctahedron]", "Pd": "6 F at 1.92 Å [PdF₆ octahedron, angles 87 to 93°]", "F": "1 Pd at 1.92 Å and 4 K (1 at 2.82, 2 at 2.87 and 1 at 2.90 Å)"}, "shortest_distances_of_other_pairs_Å": {"K–Pd": 3.55, "K–K": 3.86}, "lowest_mixture_of_other_formulas": [{"formula": "KPdF5", "space_group": "P2_12_12_1", "share_of_atoms": 0.778, "formation_energy_eV_per_atom": -2.017, "structure_is_by_analogy": true}, {"formula": "KF", "space_group": "Fm-3m", "share_of_atoms": 0.222, "formation_energy_eV_per_atom": -2.929, "structure_is_from": "the Materials Project"}], "energy_above_that_mixture_meV_per_atom": -116}, "measured": ["The measured enthalpy of formation is −2.349 eV per atom, at 298 K, by solution calorimetry, taken here to be of the form with space group P-3m1 (Hopkins and Nelson, Journal of the Chemical Society, Dalton Transactions, 1984).", "A measured enthalpy of formation is usually for about 298 K, and from the elements in their standard states. It includes zero-point motion and the heat that the compound and its elements take up from 0 K, which a calculated formation energy leaves out.", "Measured: formation enthalpy -2040 kJ/mol (at 298 K, by solution calorimetry).", "Measured: volume 14.68 Å³/atom (diffraction)."], "structure": {"cell": {"a": 5.709, "c": 4.616}, "sites": [["K", "2d", "1/3", "2/3", 0.2835], ["Pd", "1a", 0, 0, 0], ["F", "6i", 0.1627, 0.8373, 0.7736]], "relaxed_in": "r²SCAN", "before_relaxation": {"source": "a calculated one from the Materials Project", "space_group": "P-3m1", "cell": {"a": 5.692, "c": 4.602}, "sites": [["K", "2d", "1/3", "2/3", 0.2831], ["Pd", "1a", 0, 0, 0], ["F", "6i", 0.1636, 0.8364, 0.7727]]}}, "notes_on_the_results": {"notes": ["Learned potentials relaxed some other structures of this formula and put them higher, and DFT didn't calculate them, so one may still be lower. The nearest are in space groups Fm-3m and P4_2/mnm, and are estimated to lie about 10 and 50 meV per atom higher.", "The relaxed crystal is itself among the listed phases, one from the Materials Project, and the Materials Project or the COD lists a sample in its space group.", "No moments survive from a start with parallel spins.", "The band gap is direct, at L. The valence bands are as high at H, to within 0.01 eV."]}, "run_times": {"relaxation_and_ground_state": ["r²SCAN single point, 2 runs (9 atoms): 8 s (80 k-points, spin-polarised) and 8 s (384 k-points) on 4 vCPUs (AMD EPYC).", "r²SCAN relaxation (9 atoms, 80 k-points, 5 steps): 8 s on 4 vCPUs (AMD EPYC).", "r²SCAN single point with band energies, 3 runs (9 atoms, 80 k-points): from 5 s (bands at 11 k-points) to 8 s (bands at 75 k-points) on 4 vCPUs (AMD EPYC), summing to 20 s.", "Together these used 2.9 vCPU-minutes."]}}